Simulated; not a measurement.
{"formula": "Sc4GeSiC2", "space_group": "P-6m2", "property": "orbital make-up of the electronic states", "method": {"name": "r²SCAN, with Löwdin's projections of the states", "program": "our DFT code", "known_error": "In our tests on 61 crystals, our DFT code and VASP agreed within 0.05 eV on a centre and 1 point on a share nine times in ten, but another choice of orbitals often changes a share by 10 to 60% of itself, and typically moves a centre by 0.1 eV, or by 0.3 for an early metal's d and 0.7 for a metal's p."}, "notes": ["Our DFT code projects the states on free atoms' orbitals, made orthogonal by Löwdin's method, and our own script averages over energy, so counts and shares are approximate.", "A shell's centre is the mean energy of the middle 80% of its filled states, over all its element's atoms, and its marks are the means around their 10% and 90% points. Its count includes its share of the bonds, so a formally empty shell has one too.", "Energies are from the Fermi level, and states are counted down to −17 eV. A shell may have gaps between its marks, so its centre is a mean and needn't be a level. Weight in a distant band can pull a mark far out, and the centre too.", "Densities of states are of both spins, and are converged to about 5%, except beside narrow peaks and in dips. Those at the Fermi level are averaged over about 0.1 eV, so beside a steep edge they take in its tail.", "The rest of the states lies in shells that aren't named, such as most elements' outer s, or in no orbital, as between the atoms. Most metals' empty p shells aren't projected on, so their neighbours' counts and shares take in part of that weight.", "The d shell of Sc is wide enough to take in part of the neighbours' states, so its weight in the filled states and at the Fermi level can be too high."], "values": {"filled_shells": {"Sc 3d": {"electrons_per_atom": 1.7, "centre_eV": null, "lower_mark_eV": null, "upper_mark_eV": -0.9}, "Ge 4s": {"electrons_per_atom": 1.6, "centre_eV": -7.94, "lower_mark_eV": -9.6, "upper_mark_eV": -4.7}, "Ge 4p": {"electrons_per_atom": 2.9, "centre_eV": -1.99, "lower_mark_eV": null, "upper_mark_eV": -0.7}, "Si 3p": {"electrons_per_atom": 3.0, "centre_eV": -1.96, "lower_mark_eV": null, "upper_mark_eV": -0.7}, "C 2p": {"electrons_per_atom": 3.5, "centre_eV": -1.81, "lower_mark_eV": -3.2, "upper_mark_eV": -1.0}}, "states_at_the_fermi_level_per_eV_per_atom": 0.17, "mean_states_per_eV_per_atom_in_ranges_from_the_fermi_level": {"−1.5 to 0 eV": 0.75, "−0.3 to 0 eV": 0.16, "0 to 0.3 eV": 0.22, "0 to 1.5 eV": 0.33}, "shares_at_the_fermi_level_percent": {"Sc 3d": 43, "Si 3p": 24, "Ge 4p": 23, "C 2p": 2, "Ge 4s": 2, "the rest": 6}, "states_at_the_fermi_level_per_eV_per_atom_of_its_element": {"Sc 3d": 0.15, "Ge 4s": 0.023, "Ge 4p": 0.31, "Si 3p": 0.32, "C 2p": 0.013}}, "structure": {"cell": {"a": 3.308, "c": 13.951}, "sites": [["Sc", "2g", 0, 0, 0.3399], ["Sc", "2h", "1/3", "2/3", 0.1628], ["Ge", "1a", 0, 0, 0], ["Si", "1d", "1/3", "2/3", 0.5], ["C", "2i", "2/3", "1/3", 0.2509]], "relaxed_in": "r²SCAN", "starting_structure": "a calculated one from the Open Quantum Materials Database"}, "ground_state": {"method": "r²SCAN", "program": "our DFT code", "energy_above_hull_meV_per_atom": 78, "magnetic_order": "none"}, "notes_on_the_results": {"notes": ["Part of Sc 3d lies far down, among the s bands, which pull its lower mark down to −7.5 eV, and can pull its centre too, which comes out at −2.13 eV, so neither is given as a value.", "Part of Ge 4p lies far down, among the s bands, which pull its lower mark down to −5.0 eV, so that isn't given as a value.", "Part of Si 3p lies far down, among the s bands, which pull its lower mark down to −4.9 eV, so that isn't given as a value.", "Within 1.5 eV of the Fermi level the density of states, per eV and atom and averaged over about 0.1 eV, is highest (2.30) at −1.10 eV. It stays above half of that from −1.28 to −0.93 eV. Within 1.5 eV of the Fermi level it is lowest (0.15) at −0.40 eV."]}, "run_times": {"this_property": ["Our DFT code, r²SCAN single point with density of states (8 atoms, 432 k-points, 2,645-point k-mesh for the density of states): 40 s on 4 vCPUs (AMD EPYC)."]}}